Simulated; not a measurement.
{"molecule": "TMDSO", "what": "The cross section and rate for the ionisation of 1,1,3,3-tetramethyldisiloxane by electrons, with its polarisability, in the gas", "formula": "C4H14OSi2", "smiles": "C[SiH](C)O[SiH](C)C", "about": "Each species is calculated as one molecule in vacuum, in its lowest form found. Molecules are chosen to fill series, and some have never been made.", "series": ["The ions of siloxanes, in the gas"], "method": {"structure": "The lowest form found of the neutral, a singlet, from starts that the learned potential OrbMol-v2 proposed. It was relaxed in ωB97X-D3(BJ), in PySCF.", "cross_section": "The binary-encounter-Bethe (BEB) model of Kim and Rudd (Phys. Rev. A 50, 3954), a formula with no fitted constant, on the binding and kinetic energies of Hartree–Fock orbitals from PySCF 2.15.1. Those are in def2-TZVP. The level with the largest share (93%) of the orbital that ωB97X-D3(BJ)'s ion lacks is moved to ωB97M-V's vertical ionisation energy, as is any that lies above that, and the others keep Hartree–Fock's energies, which are often too deep. The rates depend strongly on those levels, so they're rougher than the peak. It's the total over all the ions that a collision gives, but leaves out excitation followed by autoionisation. Orbitals of like energies are listed together. Atoms beyond Ne have that basis uncontracted, and SBKJC core potentials, after Huo and Kim (Chem. Phys. Lett. 319, 576). Ionisation from those cores is left out.", "on_G₀W₀'s_levels": "The same sum, on ωB97X-D3(BJ)'s orbitals in that basis, with their binding energies from PySCF's G₀W₀ (density-fitted, by analytic continuation), and with no level moved. Each estimates a band of the photoelectron spectrum, without spin–orbit coupling, though beyond about 20 eV a real band often breaks up into satellites. Levels that DFT puts deeper than 40 eV only keep DFT's energies, and are marked so. A level's make-up is Löwdin's, in the free atoms' orbitals.", "dipole_and_polarisability": "ωB97M-V without its VV10 term, in PySCF, with all electrons in x2c-TZVPPall and diffuse functions. The polarisability is the electronic part alone, from the dipole in small static fields."}, "checks_against_measurements": ["On 13 measured peak cross sections of main-group molecules (etchants, CO2 and halides of Si, Ga, Ge and Sn), BEB on Hartree–Fock's levels is off by a mean of 1.54 Å² (20.6%), and it misses the limits that were set beforehand (20% in values, 50% in their differences, and 85% of those with the right sign). Its mean signed error is -9.8%, and its largest is 3.71 Å². Its differences between related molecules are 38% off, and 10 of the 11 that are clearly not zero have the right sign. On those 13, BEB on G₀W₀'s levels is off by 22.7%, and misses the limits too. On 7 more (alcohols, oxides of nitrogen and C2H2), which are too few to judge, the two are off by 12.5% and 20.6%, or 16.1% and 19.5% with a rough value for SiMe4.", "The rates, and the cross sections away from the peak, aren't checked.", "On 240 measured photoelectron bands up to 20 eV, of 50 small closed-shell molecules with no metal (matched in order), G₀W₀ is off by a mean of 0.24 eV (1.6%) and at most 1.0 eV, which passes the limit of 3% that was set beforehand. On 58 measured first bands of closed shells, many with heavy atoms, G₀W₀ is off by a mean of 0.15 eV (1.3%) and at most 0.5 eV, which passes the limit of 3% that was set beforehand. Radicals' aren't checked.", "On 16 measured polarisabilities (of hydrides, halides, three metallocenes and OsO4), ωB97M-V is off by a mean of 0.31 Å³ (3.6%), which passes the limit of 6% that was set beforehand, as do its trends. Its mean signed error is -2.2%, and its largest is 0.93 Å³. Its differences between related molecules are 11% off, and 23 of the 23 that are clearly not zero have the right sign."], "vertical_ionisation_energy_eV": {"ωB97M-V": 10.12, "PBE0-D3(BJ)": 9.67, "r²SCAN-D4": 9.39, "B2GP-PLYP-D3(BJ)": 10.12, "CCSD(T)": 10.33}, "Hartree–Fock_orbitals_[binding_eV,kinetic_eV,electrons]": [[11.4, 35.5, 2, "moved to the ionisation energy"], [11.6, 31.9, 2], [12.0, 27.2, 2], [12.1, 22.9, 2], [14.3, 32.2, 2], [14.3, 36.3, 4], [14.7, 29.3, 2], [14.8, 26.4, 6], [15.3, 24.6, 2], [15.7, 28.2, 4], [16.0, 27.7, 2], [17.3, 23.2, 2], [20.0, 37.0, 2], [25.1, 33.0, 4], [26.0, 30.2, 4], [35.9, 70.4, 2], [304.8, 435.9, 8], [558.8, 794.3, 2]], "BEB_cross_section_Å²": {"12 eV": 0.266, "15 eV": 1.62, "20 eV": 6.09, "30 eV": 12.7, "50 eV": 18.1, "70 eV": 19.2, "100 eV": 18.7, "200 eV": 14.7, "500 eV": 8.57, "1000 eV": 5.18}, "its_peak": {"eV": 74, "Å²": 19.2}, "BEB_rate_coefficient_for_Maxwellian_electrons_m³_per_s": {"kT = 2 eV": {"value": 2.7e-16, "with_the_methods'_highest_and_lowest_ionisation_energies": [2.6e-16, 3.3e-16]}, "kT = 3 eV": {"value": 2.7e-15, "with_the_methods'_highest_and_lowest_ionisation_energies": [2.6e-15, 3e-15]}, "kT = 5 eV": {"value": 2.1e-14, "with_the_methods'_highest_and_lowest_ionisation_energies": [2.1e-14, 2.2e-14]}, "kT = 10 eV": {"value": 1.2e-13, "with_the_methods'_highest_and_lowest_ionisation_energies": [1.2e-13, 1.3e-13]}}, "on_G₀W₀'s_levels": {"G₀W₀_levels_[binding_eV,kinetic_eV,electrons,make-up]": [[10.5, 39.5, 2, "39% C 2p, 30% O 2p"], [10.8, 36.4, 2, "36% C 2p, 25% O 2p"], [11.3, 28.1, 2, "60% C 2p"], [11.5, 23.5, 2, "37% C 2p, 37% H 1s"], [13.1, 39.6, 4, "40% O 2p, 30% C 2p"], [13.4, 34.7, 2, "39% C 2p, 29% H 1s"], [14.0, 26.7, 6, "58% C 2p, 37% H 1s"], [14.3, 25.9, 4, "56% C 2p, 32% H 1s"], [14.6, 26.8, 4, "50% C 2p, 26% H 1s"], [15.0, 24.8, 2, "40% C 2p, 28% H 1s"], [16.0, 21.4, 2, "27% C 2p, 26% H 1s"], [18.1, 35.1, 2, "48% O 2p"], [22.2, 33.9, 4, "52% C 2s, 37% H 1s"], [22.9, 30.6, 4, "48% C 2s, 34% H 1s"], [30.3, 70.3, 2, "74% O 2s"], [278.9, 435.5, 8, "99% C 1s", "DFT's"], [522.4, 793.8, 2, "100% O 1s", "DFT's"]], "BEB_cross_section_Å²": {"12 eV": 0.401, "15 eV": 2.33, "20 eV": 7.52, "30 eV": 14.8, "50 eV": 20.4, "70 eV": 21.4, "100 eV": 20.6, "200 eV": 16.1, "500 eV": 9.31, "1000 eV": 5.61}, "its_peak": {"eV": 71, "Å²": 21.4}, "BEB_rate_coefficient_for_Maxwellian_electrons_m³_per_s": {"kT = 2 eV": 3.5e-16, "kT = 3 eV": 3.4e-15, "kT = 5 eV": 2.6e-14, "kT = 10 eV": 1.4e-13}, "agreement": "Its first level, at 10.54 eV, is 4% above ωB97M-V's vertical ionisation energy. Its peak is 11% above that on Hartree–Fock's levels, and its rate at kT = 3 eV is 27% above theirs."}, "in_ωB97M-V": {"dipole_moment_D": 0.89, "mean_polarisability_Å³": 15.5}, "atoms_in_ωB97X-D3(BJ)_Å": "C 0.000 0.000 0.000; Si 0.019 -0.797 1.686; C 1.419 -2.013 1.834; O -1.395 -1.597 1.943; Si -2.914 -1.205 2.439; C -3.454 0.394 1.641; C -4.055 -2.603 1.986; H -0.825 0.724 -0.090; H 0.944 0.536 -0.189; H -0.125 -0.760 -0.789; H 0.160 0.268 2.724; H 1.321 -2.811 1.081; H 2.389 -1.514 1.679; H 1.432 -2.484 2.830; H -2.900 -1.026 3.920; H -3.483 0.297 0.544; H -2.766 1.217 1.895; H -4.461 0.680 1.985; H -5.081 -2.397 2.331; H -4.082 -2.746 0.894; H -3.723 -3.548 2.446", "run_times": ["ωB97X-D3(BJ) relaxations of a neutral species, with its vibrations, and its single points in four functionals and with spin–orbit coupling, and its ions at that structure, its Hartree–Fock orbitals and its dipole in small fields, in PySCF (21 atoms): 961 s on 8 vCPUs (AMD EPYC).", "ωB97X-D3(BJ) single points of a neutral and its cation, with the neutral's Hartree–Fock orbitals and G0W0 levels, in PySCF (21 atoms): 107 s on 8 vCPUs (Intel Xeon)."]}